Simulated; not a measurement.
{"formula": "GaPO4", "space_group": "C222_1", "property": "Seebeck coefficient against doping and temperature", "of": {"carriers": "holes"}, "method": {"name": "Boltzmann equation at a constant relaxation time, on HSE06's bands with spin–orbit coupling, as our own script fitted them to its levels and r²SCAN's", "program": "The DFT code and BoltzTraP2 26.3.1", "known_error": "In our only tests with gaps over 1 eV in r²SCAN, on three oxides and TiCoSb, whose gaps reach 2.2 eV, it fell short of all 14 measured coefficients, typically by a third."}, "notes": ["BoltzTraP2 interpolated the bands from 126 k-points that symmetry leaves distinct, and misses further points near the edges by about 1 meV.", "Each mass is that of one parabolic band with as many holes and the same conductivity or Seebeck coefficient.", "The values without an axis are for grains of all orientations side by side.", "While one sign of carrier conducts, the coefficient depends on how the relaxation time changes with energy, and not on its length. The second set of values has scattering in proportion to the density of states, which in doped crystals missed measurements by more, nearly always falling short, and sometimes had the wrong sign.", "Doping only moves the Fermi level in the static crystal's bands, which is crude at 10²¹ per cm³. Phonon drag and polarons are left out, and whether the crystal can be so doped or so heated isn't calculated.", "The remaining notes are on the crystal's structure and ground state.", "A real form can lie above another if it is made at high pressure or temperature. DFT can also misrank two forms, as r²SCAN puts rutile above anatase, and hcp Co above bcc.", "The gap in r²SCAN is typically 20 to 30% too narrow, by our tests."], "caution": "Some of these results are doubtful; see the notes after them.", "values": {"net_doping_per_cm3": [1e+18, 1e+19, 1e+20, 1e+21], "seebeck_coefficient_microvolt_per_K": {"300 K": [775, 577, 380, 193], "600 K": [841, 642, 444, 246], "900 K": [870, 672, 474, 275]}, "seebeck_coefficient_with_scattering_by_density_of_states_microvolt_per_K": {"300 K": [660, 462, 269, 111], "600 K": [789, 590, 393, 205], "900 K": [849, 650, 453, 259]}, "seebeck_coefficient_by_axis_microvolt_per_K": {"a": {"300 K": [774, 576, 379, 190], "600 K": [832, 633, 435, 236], "900 K": [858, 659, 461, 261]}, "b": {"300 K": [759, 561, 366, 191], "600 K": [856, 658, 460, 265], "900 K": [889, 691, 493, 295]}, "c": {"300 K": [782, 584, 387, 198], "600 K": [845, 646, 448, 250], "900 K": [876, 677, 479, 280]}}, "conductivity_over_relaxation_time_1e18_per_ohm_m_s": {"300 K": [0.0049, 0.049, 0.49, 4.4], "600 K": [0.0031, 0.031, 0.31, 2.9], "900 K": [0.0023, 0.022, 0.22, 2.1]}, "conductivity_over_relaxation_time_by_axis_1e18_per_ohm_m_s": {"a": {"300 K": [0.0068, 0.068, 0.67, 6.2], "600 K": [0.0041, 0.041, 0.41, 3.8], "900 K": [0.0028, 0.028, 0.28, 2.7]}, "b": {"300 K": [0.0022, 0.022, 0.22, 1.9], "600 K": [0.0014, 0.014, 0.14, 1.3], "900 K": [0.0011, 0.011, 0.11, 1.1]}, "c": {"300 K": [0.0057, 0.057, 0.57, 5.3], "600 K": [0.0037, 0.037, 0.37, 3.5], "900 K": [0.0028, 0.028, 0.28, 2.7]}}, "fermi_level_below_the_valence_band_top_eV": {"300 K": [-0.16, -0.1, -0.04, 0.03], "600 K": [-0.4, -0.28, -0.16, -0.03], "900 K": [-0.65, -0.47, -0.29, -0.11]}, "conductivity_mass_in_electron_masses": {"300 K": [5.7, 5.7, 5.8, 6.3], "600 K": [9.1, 9.1, 9.2, 9.7], "900 K": [13, 13, 13, 13]}, "seebeck_mass_in_electron_masses": {"300 K": [8.8, 8.9, 8.9, 9.0], "600 K": [7.4, 7.4, 7.3, 7.1], "900 K": [6.2, 6.2, 6.2, 6.0]}, "highest_power_factor_over_relaxation_time_1e10_W_per_m_K2_s": {"300 K": 17, "600 K": 18, "900 K": 16}, "doping_at_that_power_factor_per_cm3": {"300 K": 1e+21, "600 K": 1e+21, "900 K": 1e+21}, "seebeck_coefficient_at_that_power_factor_microvolt_per_K": {"300 K": 193, "600 K": 246, "900 K": 275}, "gap_of_these_bands_eV": 6.62}, "structure": {"cell": {"a": 6.963, "b": 6.986, "c": 6.887}, "sites": [["Ga", "4a", 0.1842, 0, 0], ["P", "4b", 0, 0.3198, 0.25], ["O", "8c", 0.0272, 0.1984, 0.0664], ["O", "8c", 0.1773, 0.4463, 0.2827]], "relaxed_in": "r²SCAN", "starting_structure": "a measured one from the Crystallography Open Database"}, "ground_state": {"method": "r²SCAN", "program": "dft", "energy_above_hull_meV_per_atom": 8, "magnetic_order": "none"}, "notes_on_the_results": {"notes": ["The holes are so heavy that they may hop rather than move in bands, which the calculation assumes.", "The bands are r²SCAN's, corrected by a fit to HSE06's own levels at 48 k-points. Near the edges the fit misses a point that is left out of it by about 2 meV, on average.", "The bands have a gap of 6.62 eV, against a gap of 5.36 eV in r²SCAN with spin–orbit coupling.", "Within 0.3 eV of their top, the valence bands have maxima at Γ (one valley), at the zone-boundary point k = (0, 1, 0.5) (one valley, shared by 2 bands, 0.03 eV lower) and at a point near k = (0.64, 0, 0) (2 valleys, 0.28 eV lower). Here k is in the reciprocal axes of the conventional cell. Valleys with a barrier of under 15 meV between them count as one.", "The highest power factor is sought among the dopings of 10¹⁷ to 10²¹ per cm³ that give the coefficient the carriers' own sign, and leave the Fermi level within 0.5 eV of the gap. At 300, 600 and 900 K it is still rising at one of those limits.", "The remaining notes are on the crystal's structure and ground state.", "The crystal lies 8 meV per atom above another structure of this formula, a measured one (COD 1518035) in space group P3_121."]}, "run_times": {"this_property": ["r²SCAN+SOC single point with band energies, 5 runs (12 atoms, 72 k-points): from 10 s (bands at 12 k-points) to 18 s (bands at 62 k-points) on 16 vCPUs (AMD EPYC), summing to 68 s.", "Gaussian-process model of a hybrid's correction to the bands, 3 runs: 1 to 2 s each on 4 vCPUs (AMD EPYC), summing to 4 s.", "HSE06+SOC single point with band energies, 2 runs (12 atoms, 32 k-points, light settings): 89 s (bands at 16 k-points) and 1.9 min (bands at 20 k-points) on 16 vCPUs (AMD EPYC).", "BoltzTraP2, band interpolation and Boltzmann transport (12 atoms, 14 bands, 126 irreducible k-points): 7 s on 4 vCPUs (AMD EPYC).", "BoltzTraP2, band interpolation and search for valleys (12 atoms, 14 bands, 126 irreducible k-points): 3 s on 4 vCPUs (AMD EPYC).", "Together these used 72 vCPU-minutes."]}}